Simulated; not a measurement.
{"formula": "FePd5Au6", "space_group": "Immm", "property": "electric field gradients and quadrupole couplings", "method": {"name": "r²SCAN", "program": "our DFT code", "known_error": "These runs use our DFT code's usual PAW data, as the ground state did."}, "notes": ["The gradients are for atoms at rest. Vzz is the tensor's principal value of largest size. A coupling is the size of eQVzz/h, for the isotope's tabulated quadrupole moment Q (Stone, IAEA, INDC(NDS)-0833, 2021). A site's number counts its element's sites in the structure's order.", "Spin–orbit coupling is left out, which can move the gradients at and beside Au. In our tests it moved some heavy elements' by next to nothing, and Bi's in Bi₂Se₃ by over half.", "The gradients are those of the magnetic state, whose order, uneven filling of the orbitals or slight distortion can give a site a gradient or an asymmetry that the structure's symmetry forbids. Where it makes a site's atoms differ, the largest is given. An NQR line leaves out the hyperfine field of that order, which would split it.", "The remaining notes are on the crystal's structure and ground state.", "r²SCAN puts the magnetic metals Cr, Fe and Co too low in energy beside many of their compounds, so one that has been made can seem unstable, most of all where that element is among its competing phases.", "r²SCAN can give a metal moments that are too large, or that the real one lacks, and can choose the wrong order."], "caution": "Some of these results are doubtful; see the notes after them.", "structure": {"cell": {"a": 3.984, "b": 8.056, "c": 11.978}, "sites": [["Fe", "2a", 0, 0, 0], ["Pd", "2d", 0.5, 0, 0.5], ["Pd", "4i", 0, 0, 0.33], ["Pd", "4j", 0.5, 0, 0.1557], ["Au", "4h", 0, 0.246, 0.5], ["Au", "8l", 0, 0.2505, 0.1663]], "relaxed_in": "r²SCAN", "starting_structure": "a calculated one from the Alexandria database"}, "values": {"sites": {"Fe": {"Vzz_1e21_V_per_m2": 5.41, "asymmetry": 0.01}, "Pd1": {"Vzz_1e21_V_per_m2": null}, "Pd2": {"Vzz_1e21_V_per_m2": null}, "Pd3": {"Vzz_1e21_V_per_m2": -3.13, "asymmetry": 0.06, "isotope": "105Pd", "quadrupole_coupling_size_MHz": 49.9, "highest_NQR_line_MHz": 15.0}, "Au1": {"Vzz_1e21_V_per_m2": 4.72, "asymmetry": 0.86, "Vzz_axis": "along a", "isotope": "197Au", "quadrupole_coupling_size_MHz": 62.4, "highest_NQR_line_MHz": 34.8}, "Au2": {"Vzz_1e21_V_per_m2": 6.17, "asymmetry": 0.02, "Vzz_axis": "along its bonds to Fe and Pd", "isotope": "197Au", "quadrupole_coupling_size_MHz": 81.6, "highest_NQR_line_MHz": 40.8}}}, "ground_state": {"method": "r²SCAN", "program": "our DFT code", "energy_above_hull_meV_per_atom": 36, "magnetic_order": "ferromagnetic"}, "notes_on_the_results": {"notes": ["In 10²¹ V/m², Vzz comes out as −0.47 (asymmetry 0.80) at Pd1 and −0.26 (asymmetry 0.86) at Pd2. That isn't given as a value, since it changes much with the k-points.", "By Löwdin's projections in our DFT code, Au1's d orbitals hold 9.71 electrons, and dxy + dx²−y² − (dxz + dyz)/2 − dz² is +0.01, with z along the axis of Vzz; Au2's d orbitals hold 9.72 electrons, and dxy + dx²−y² − (dxz + dyz)/2 − dz² is +0.01, with z along the axis of Vzz. These counts move charge from anions to cations, so they compare only between sites with like neighbours, and to about 0.03 electron. A positive imbalance makes Vzz more positive, but uneven p orbitals, which aren't counted, often outweigh it.", "The gradient at Pd3 is what is left of large parts that cancel. In our repeats of gradients over 0.3 × 10²¹ V/m² that passed our other checks, our DFT code's and VASP's sizes differed by over a quarter at 3 of 36 sites of Pd.", "The gradient at Au1 and Au2 is less sure than the known error says. Those of linear gold(I) were 11 to 38% too small, and those of square-planar gold(III) up to 1.9 mm/s off, most of all where the measured one is near zero.", "At Fe and Pd3, a coarser mesh of k-points may change the gradient by up to a quarter, or by 0.04 × 10²¹ V/m² where it is small.", "Where the asymmetry is near 1, Vzz's sign and axis say little."]}, "run_times": {"this_property": ["Our DFT code, r²SCAN single point with electric field gradients (12 atoms, 1,080 k-points, spin-polarised): 6.5 min on 16 vCPUs (Intel Xeon).", "Our DFT code, r²SCAN single point with electric field gradients on a coarser k-mesh as a check (12 atoms, 432 k-points, spin-polarised): 74 s on 16 vCPUs (Intel Xeon).", "Our DFT code, r²SCAN single point (12 atoms, 640 k-points, spin-polarised): 75 s on 16 vCPUs (AMD EPYC).", "Together these used 2.4 vCPU-hours."]}}